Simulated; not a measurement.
{"property": "formation energy and charge levels of a defect in a 2D semiconductor or insulator", "host": "monolayer PtSe₂ (1T)", "formula": "PtSe2", "defect": "Au on a site of Pt beside a vacancy on a site of Se", "symbol": "Au_Pt–v_Se", "series": ["Atoms on a site of Pt, beside a vacancy on a site of Se, in monolayer PtSe₂, with what is put in changing", "Monolayers with Au on the site of a cation beside a vacancy on the site of an anion, with the host changing"], "method": "Plane-wave PAW DFT in our DFT code, on a free-standing monolayer that repeats only in its plane, with no symmetry and no vibrations. r²SCAN+rVV10 made 72 rough relaxations in a cell of 36 sites at one k-point, from different sites, remade bonds, random moves and net spins, and from the lowest neutral shapes among 120 relaxations in the learned potential PET-MAD and in another. r²SCAN+rVV10 relaxed the lowest few at each charge in the main cell of 75 sites at Γ, and HSE06, which has no dispersion here, relaxed the lowest few of those, and each charge's shape at the next. r²SCAN+rVV10 also tried HSE06's lowest. rev-vdW-DF2 relaxed only r²SCAN+rVV10's lowest, or failing that HSE06's. Each of these three functionals has its own lattice, which is held. Forces were brought under 0.025 eV/Å. The charges from −2 to +2 were tried. The screened hybrid is a single point on HSE06's structure. It is r²SCAN with a share of exact exchange that follows the sheet's calculated screening, from 6% at short range to 100% at long range. Spin–orbit coupling is only in the values that name it, which are single points with any moment along the normal. Each listed charge's lowest state in the main cell was tested by our DFT code's search for lower electronic states. A charged cell is corrected to a lone defect by our own form of the dielectric-slab correction (after Komsa and others, Phys. Rev. X 4, 031044), with r²SCAN+rVV10's static polarisabilities and the far atoms' potentials. The large cell has 192 sites.", "lab_check_and_known_error": "This kind missed its lab check for levels, sites and ionisation energies, and passed it for the type of doping. The levels were measured by tunnelling in Mo and W dichalcogenides on substrates, while these sheets are free, and are themselves uncertain by 0.1 to 0.35 eV. With spin–orbit shifts added, HSE06's one-electron levels missed 21 measured depths by 0.30 eV on average (14% of the gap, against a mark of 10%), mostly by being shallower, and ordered 87% of clearly different pairs rightly. Its charge transition levels missed 12 by 0.29 eV (15%), the screened hybrid's by 0.27 (14%), and both ordered only 55% rightly. HSE06 had the measured type of doping in 24 of 26 cases, and the site, shape or spin in 10 of 14, some of them measured on thicker crystals, and two hosts' ionisation energies missed by 3% on average. Before doubtful measurements were set aside those were 25 of 29, 10 of 15 and, for three hosts, 6%. No formation energy was checked against a measurement. In r²SCAN+rVV10, and mostly in Mo and W dichalcogenides, a cell about twice as large moved formation energies and levels by 0.02 eV on average (under 1% of the mean energy or gap), though a shallow carrier's can move by 0.2. In that functional VASP repeated 49 formation energies to 0.02 eV on average (0.7% of their mean size), and 99 levels to under 0.01 eV (0.3% of the gap). In 59 cases from across this kind, a search with three times the starts found an HSE06 state that was over 0.1 eV lower (4% of a typical gap) at 10 of 195 charges, by up to 0.85 eV, though at none in a Mo or W dichalcogenide.", "definitions": "A defect counts as named while its guests stay near their sites and no other atom leaves its own by most of a bond. Other defects of the same atoms, such as swaps, weren't searched in full. Charge transition levels are thermodynamic, between the lowest shapes and spins found at each charge, and include the weakly screened energy of charging a sheet in vacuum. Of the band gaps, only the screened hybrid's and G₀W₀'s have that energy too, so a level just beyond another method's edge (a negative depth) can be inside a free sheet's gap. The screened hybrid's depths can be a few tenths of an eV too large, as its gap is mostly wider than G₀W₀'s and lacks spin–orbit coupling. A substrate or a dielectric would narrow the gap, and make donors and acceptors shallower. A carrier spreads over the cell if its mean weight on the outer half of the atoms is over 60% of that on all. A charge that is only such a carrier isn't counted, and a method that doesn't hold a charge has no value for its levels. A defect that is positive at mid-gap acts as a donor, and one that is negative as an acceptor, while a neutral one may still be a deep trap. There two charges are given where a level lies within 0.1 eV, and a neutral defect's spread carrier counts as given up. The screening length is 2π times the in-plane polarisability. One-electron levels are Kohn–Sham eigenvalues above that method's valence band, aligned by the far atoms with no charge correction. They're among the ten bands on either side of the last filled one, less those that spread over the cell. Without spin or spin–orbit coupling each holds two electrons. HSE06's solid reservoirs have r²SCAN+rVV10's cells, which are scaled to its own minimum unless they hold layers, chains or molecules. In a limit that is rich in one of the host's elements, the monolayer sets the other's, and no further compound is considered. A method in which the monolayer is unstable against its elements has no such limits. Heights count from the bent sheet, and nearest atoms are in Å from the defect's middle, with z along the normal. Moments are Hirshfeld's. A small v is a vacancy.", "notes": ["HSE06 suits metals poorly, so its formation energies that rest on metallic Pt are less sure, though the levels don't rest on that. In HSE06, r²SCAN+rVV10 and rev-vdW-DF2 that metal has a cohesion of about 4.9, 6.1 and 5.9 eV an atom.", "Au_Pt–v_Se(+2) fits the model of its charge poorly, so its correction is less sure.", "Au_Pt–v_Se(+1) has opposed moments in HSE06, which favours them, so it may be a broken-symmetry stand-in for the true spin state. Its largest moment is 0.3 μB there, and 0.0 in r²SCAN+rVV10.", "Au_Pt–v_Se(-1) has opposed moments in HSE06, which favours them, so it may be a broken-symmetry stand-in for the true spin state. Its largest moment is 0.4 μB there, and 0.3 in r²SCAN+rVV10.", "In HSE06 the level to the charge -2 lies well inside the conduction band, and isn't listed."], "host_values": {"lattice_constants_Å": {"HSE06": [3.692], "r²SCAN+rVV10": [3.684], "rev-vdW-DF2": [3.719]}, "bonds_in_HSE06_Å": {"Pt–Se": [2.5]}, "band_gap_eV": {"HSE06": 1.98, "screened hybrid": 2.47, "r²SCAN+rVV10": 1.57, "rev-vdW-DF2": 1.3, "r²SCAN+rVV10 with spin–orbit coupling": 1.4, "G₀W₀ from r²SCAN, on HSE06's structure": 2.35}, "valence_band_from_the_vacuum_eV": {"HSE06": -6.13, "screened hybrid": -6.44, "r²SCAN+rVV10": -5.95, "rev-vdW-DF2": -5.86, "r²SCAN+rVV10 with spin–orbit coupling": -5.75}, "static_screening_length_in_r²SCAN+rVV10_Å": 45.9, "formation_energy_eV_per_formula_unit": {"HSE06": -1.55, "r²SCAN+rVV10": -1.06, "rev-vdW-DF2": -0.88}}, "formation_energy_when_neutral_eV": {"caution": "Some of these results are doubtful; see the notes after them.", "from fcc Au, fcc Pt and solid Se (P3_121)": {"HSE06": 3.43, "r²SCAN+rVV10": 3.14, "rev-vdW-DF2": 2.78, "r²SCAN+rVV10 in the large cell": 3.23}, "on the two limits": "They are lower bounds, since a guest's own compounds with the host's elements may form first, which can raise them by several eV.", "Pt-rich, with Au from fcc Au": {"HSE06": 2.65, "r²SCAN+rVV10": 2.61, "rev-vdW-DF2": 2.34}, "Se-rich, with Au from fcc Au": {"HSE06": 1.88, "r²SCAN+rVV10": 2.07, "rev-vdW-DF2": 1.9}, "notes_on_the_results": {"caution": ["The defect overlaps its images, so this value depends on the cell's size. In r²SCAN+rVV10 it moves by +0.12 eV from Γ to the zone's boundary."]}}, "energy_to_part_it_into_its_two_neutral_defects_eV": {"HSE06": 1.03, "r²SCAN+rVV10": 0.87, "rev-vdW-DF2": 0.79}, "charge_with_the_Fermi_level_at_mid_gap": {"HSE06": "0", "screened hybrid": "0", "r²SCAN+rVV10": "0", "rev-vdW-DF2": "0"}, "charges_stable_within_the_gap": {"HSE06": [1, 0, -1], "screened hybrid": [1, 0, -1]}, "charge_transition_levels": [{"transition": "(+2/+1)", "from_the_vacuum_eV": {"HSE06": -6.63, "screened hybrid": -6.69, "r²SCAN+rVV10": -6.74, "rev-vdW-DF2": -6.73, "r²SCAN+rVV10 with spin–orbit coupling": -6.7, "r²SCAN+rVV10 in the large cell": -6.71}, "above_the_valence_band_eV": {"HSE06": -0.5, "screened hybrid": -0.25, "r²SCAN+rVV10": -0.79, "rev-vdW-DF2": -0.87, "r²SCAN+rVV10 with spin–orbit coupling": -0.94, "r²SCAN+rVV10 in the large cell": -0.76}, "below_the_conduction_band_eV": {"HSE06": 2.48, "screened hybrid": 2.72, "r²SCAN+rVV10": 2.36, "rev-vdW-DF2": 2.17, "r²SCAN+rVV10 with spin–orbit coupling": 2.34, "r²SCAN+rVV10 in the large cell": 2.33}}, {"transition": "(+1/0)", "from_the_vacuum_eV": {"HSE06": -5.68, "screened hybrid": -5.68, "r²SCAN+rVV10": -5.64, "rev-vdW-DF2": -5.63, "r²SCAN+rVV10 with spin–orbit coupling": -5.62, "r²SCAN+rVV10 in the large cell": -5.63}, "above_the_valence_band_eV": {"HSE06": 0.46, "screened hybrid": 0.77, "r²SCAN+rVV10": 0.31, "rev-vdW-DF2": 0.24, "r²SCAN+rVV10 with spin–orbit coupling": 0.13, "r²SCAN+rVV10 in the large cell": 0.32}, "below_the_conduction_band_eV": {"HSE06": 1.52, "screened hybrid": 1.71, "r²SCAN+rVV10": 1.27, "rev-vdW-DF2": 1.07, "r²SCAN+rVV10 with spin–orbit coupling": 1.27, "r²SCAN+rVV10 in the large cell": 1.25}}, {"transition": "(0/-1)", "from_the_vacuum_eV": {"HSE06": -4.93, "screened hybrid": -4.91, "r²SCAN+rVV10": -4.81, "rev-vdW-DF2": -4.79, "r²SCAN+rVV10 with spin–orbit coupling": -4.78, "r²SCAN+rVV10 in the large cell": -4.79}, "above_the_valence_band_eV": {"HSE06": 1.2, "screened hybrid": 1.53, "r²SCAN+rVV10": 1.14, "rev-vdW-DF2": 1.07, "r²SCAN+rVV10 with spin–orbit coupling": 0.97, "r²SCAN+rVV10 in the large cell": 1.16}, "below_the_conduction_band_eV": {"HSE06": 0.78, "screened hybrid": 0.95, "r²SCAN+rVV10": 0.43, "rev-vdW-DF2": 0.24, "r²SCAN+rVV10 with spin–orbit coupling": 0.42, "r²SCAN+rVV10 in the large cell": 0.42}}], "agreement_of_the_methods": "HSE06, r²SCAN+rVV10 and rev-vdW-DF2 agree on the sign of the formation energy from the elements, and span 0.65 eV, or 19% of the largest. HSE06, screened hybrid, r²SCAN+rVV10 and rev-vdW-DF2 agree on its charge at mid-gap. From the vacuum, the 4 functionals' (+2/+1) levels span 0.11 eV, or 6% of HSE06's gap. From the vacuum, the 4 functionals' (+1/0) levels span 0.05 eV, or 3% of HSE06's gap. From the vacuum, the 4 functionals' (0/-1) levels span 0.14 eV, or 7% of HSE06's gap.", "states": [{"charge": 2, "method": "HSE06", "net_spin_μB": 1, "structure": "One Au lies 0.06 Å along the normal and 0.06 Å sideways from a site of Pt, with 5 Se at 2.49 (×4) and 2.96 Å. A site of Se is empty, and around it Pt–Pt is 3.75 Å, against 3.69 Å in the perfect sheet. The two sites are 2.50 Å apart.", "largest_moments_μB": ["Se 0.62", "Au 0.07"], "Bader_charges_e": ["Au +0.12"], "one_electron_levels_in_the_gap_eV": {"HSE06": ["0.83: up, empty, 61% on Se, 36% on Pt", "1.39: up, empty, 58% on Se, 39% on Pt", "1.72: up, empty, 67% on Se, 19% on Pt, 14% on Au", "0.63: down, empty, 71% on Se, 25% on Pt, 5% on Au", "1.05: down, empty, 71% on Se, 24% on Pt, 6% on Au", "1.39: down, empty, 58% on Se, 39% on Pt", "1.74: down, empty, 67% on Se, 19% on Pt, 14% on Au"], "r²SCAN+rVV10 with spin–orbit coupling": ["0.07: empty", "0.30: empty", "0.45: empty", "0.80 (×2): empty", "1.11 (×2): empty"]}, "charge_correction_eV": 2.88, "nearest_atoms": ["Au 0.00 -1.03 0.03", "Se 1.83 -2.18 1.27", "Se -1.83 -2.18 1.27", "Se 1.84 -0.01 -1.29", "Se -1.84 -0.01 -1.30", "Pt 1.87 2.12 -0.04", "Pt -1.87 2.12 -0.04", "Se 0.00 -3.55 -1.53", "Se 0.00 3.17 -1.29", "Se -1.84 4.19 1.30", "Se 1.84 4.19 1.30", "Se 3.66 1.04 1.29", "Se -3.66 1.04 1.29", "Pt 3.69 -1.10 -0.01", "Pt -3.69 -1.10 -0.01", "Pt -1.83 -4.31 -0.07", "Pt 1.83 -4.32 -0.07"]}, {"charge": 1, "method": "HSE06", "net_spin_μB": 0, "structure": "One Au lies 0.07 Å sideways from a site of Pt, with 5 Se at 2.49 (×2), 2.51 (×2) and 2.85 Å. A site of Se is empty, and around it Pt–Pt is 3.69 Å, against 3.69 Å in the perfect sheet. The two sites are 2.50 Å apart.", "largest_moments_μB": ["Se 0.29", "Se -0.08", "Se -0.08", "Pt -0.08", "Pt -0.08"], "Bader_charges_e": ["Au +0.12"], "one_electron_levels_in_the_gap_eV": {"HSE06": ["1.05: up, empty, 59% on Se, 37% on Pt", "1.58: up, empty, 59% on Se, 35% on Pt, 6% on Au", "1.77: up, empty, 65% on Se, 24% on Pt, 11% on Au", "0.35: down, filled, 72% on Se, 23% on Pt, 5% on Au", "0.98: down, empty, 68% on Se, 24% on Pt, 7% on Au", "1.35: down, empty, 57% on Se, 41% on Pt", "1.76: down, empty, 67% on Se, 19% on Pt, 15% on Au"], "r²SCAN+rVV10 with spin–orbit coupling": ["0.49 (×2): empty", "0.90 (×2): empty", "1.12 (×2): empty"]}, "charge_correction_eV": 0.72, "nearest_atoms": ["Au 0.00 -1.03 -0.05", "Se 1.83 -2.16 1.25", "Se -1.83 -2.16 1.25", "Se 1.85 0.01 -1.35", "Se -1.85 0.01 -1.35", "Pt -1.85 2.11 -0.07", "Pt 1.85 2.11 -0.07", "Se 0.00 -3.48 -1.50", "Se 0.00 3.17 -1.34", "Se -1.82 4.18 1.29", "Se 1.82 4.18 1.29", "Se -3.64 1.03 1.28", "Se 3.64 1.03 1.28", "Pt 3.69 -1.09 -0.04", "Pt -3.69 -1.09 -0.04", "Pt 1.84 -4.30 -0.05", "Pt -1.84 -4.30 -0.05"], "next_states_found": [{"higher_by_eV": {"HSE06": 0.17}, "net_spin_μB": 2, "structure": "One Au lies 0.07 Å along the normal and 0.06 Å sideways from a site of Pt, with 5 Se at 2.49 (×4) and 3.01 Å. A site of Se is empty, and around it Pt–Pt is 3.67 Å, against 3.69 Å in the perfect sheet. The two sites are 2.50 Å apart."}]}, {"charge": 0, "method": "HSE06", "net_spin_μB": 1, "structure": "One Au lies 0.06 Å sideways from a site of Pt, with 5 Se at 2.49 (×4) and 3.00 Å. A site of Se is empty, and around it Pt–Pt is 3.67 Å, against 3.69 Å in the perfect sheet. The two sites are 2.50 Å apart.", "largest_moments_μB": ["Se 0.28", "Pt 0.27", "Se 0.08", "Pt 0.06", "Se 0.05"], "Bader_charges_e": ["Au +0.15"], "one_electron_levels_in_the_gap_eV": {"HSE06": ["0.24: up, filled, 77% on Se, 19% on Pt", "0.58: up, filled, 69% on Se, 26% on Pt, 5% on Au", "1.31: up, empty, 57% on Se, 42% on Pt", "1.86: up, empty, 65% on Se, 21% on Pt, 14% on Au", "0.47: down, filled, 79% on Se, 14% on Pt, 7% on Au", "1.19: down, empty, 60% on Se, 37% on Pt", "1.78: down, empty, 58% on Se, 35% on Pt, 7% on Au"], "r²SCAN+rVV10 with spin–orbit coupling": ["0.07: filled", "0.25: filled", "0.44: filled", "0.71: empty", "0.89: empty", "1.14: empty", "1.24: empty", "1.27: empty"]}, "nearest_atoms": ["Au -0.01 -1.03 -0.05", "Se 1.82 -2.17 1.22", "Se -1.82 -2.18 1.23", "Se 1.83 0.02 -1.33", "Se -1.85 0.02 -1.34", "Pt 1.83 2.13 -0.06", "Pt -1.84 2.13 -0.06", "Se 0.00 -3.61 -1.58", "Se 0.00 3.18 -1.33", "Se -3.63 1.03 1.29", "Se 3.64 1.05 1.26", "Se -1.80 4.20 1.30", "Se 1.83 4.20 1.28", "Pt -3.68 -1.10 -0.04", "Pt 3.68 -1.09 -0.05", "Pt 1.84 -4.31 -0.06", "Pt -1.84 -4.32 -0.06"], "next_states_found": [{"higher_by_eV": {"HSE06": 0.31}, "net_spin_μB": 3, "structure": "One Au lies 0.07 Å along the normal from a site of Pt, with 5 Se at 2.49 (×4) and 2.97 Å. A site of Se is empty, and around it Pt–Pt is 3.73 Å, against 3.69 Å in the perfect sheet. The two sites are 2.50 Å apart."}]}, {"charge": -1, "method": "HSE06", "net_spin_μB": 0, "structure": "One Au lies 0.06 Å sideways from a site of Pt, with 4 Se at 2.47 (×3) and 2.49 Å. From it, that site's other neighbours are 1 Se at 3.08 Å. A site of Se is empty, and around it Pt–Pt is 3.69 Å, against 3.69 Å in the perfect sheet. The two sites are 2.50 Å apart.", "largest_moments_μB": ["Se 0.36", "Se -0.36", "Pt -0.34", "Pt 0.34"], "Bader_charges_e": ["Au +0.16"], "one_electron_levels_in_the_gap_eV": {"HSE06": ["0.35: up, filled, 74% on Se, 23% on Pt", "0.59: up, filled, 73% on Se, 23% on Pt", "1.81: up, empty, 56% on Se, 41% on Pt", "0.35: down, filled, 74% on Se, 23% on Pt", "0.59: down, filled, 73% on Se, 23% on Pt", "1.81: down, empty, 56% on Se, 41% on Pt"], "r²SCAN+rVV10 with spin–orbit coupling": ["0.26: filled", "0.32: filled", "0.55 (×2): filled", "1.19: empty", "1.23: empty"]}, "charge_correction_eV": 0.74, "nearest_atoms": ["Au 0.00 -1.04 -0.02", "Se 1.82 -2.17 1.23", "Se -1.82 -2.17 1.23", "Se 1.83 0.02 -1.31", "Se -1.83 0.02 -1.31", "Pt 1.84 2.13 -0.05", "Pt -1.84 2.13 -0.05", "Se 0.00 -3.68 -1.60", "Se 0.00 3.16 -1.29", "Se 3.66 1.04 1.26", "Se -3.66 1.04 1.26", "Se -1.84 4.21 1.28", "Se 1.84 4.21 1.28", "Pt 3.68 -1.09 -0.04", "Pt -3.68 -1.09 -0.04", "Pt -1.84 -4.32 -0.05", "Pt 1.84 -4.32 -0.05"], "next_states_found": [{"higher_by_eV": {"HSE06": 0.08}, "net_spin_μB": 2, "structure": "One Au lies 0.05 Å sideways from a site of Pt, with 5 Se at 2.49 (×4) and 3.05 Å. A site of Se is empty, and around it Pt–Pt is 3.73 Å, against 3.69 Å in the perfect sheet. The two sites are 2.50 Å apart."}]}], "lowest_neutral_shapes_of_the_search": [{"method": "r²SCAN+rVV10, roughly, in the small cell", "above_the_lowest_eV": 0.0, "net_spin_μB": 1, "structure": "One Au lies 0.08 Å sideways from a site of Pt, with 5 Se at 2.49 (×3), 2.51 and 2.97 Å. A site of Se is empty, and around it Pt–Pt is 3.65 Å, against 3.68 Å in the perfect sheet. The two sites are 2.50 Å apart."}, {"method": "r²SCAN+rVV10, roughly, in the small cell", "above_the_lowest_eV": 1.84, "net_spin_μB": 1, "structure": "One Au lies 1.59 Å along the normal and 0.80 Å sideways from a site of Pt, with 4 Se at 2.41 (×2), 2.78 and 2.84 Å. From it, that site's other neighbours are 1 Se at 3.72 Å. A site of Se is empty, and around it Pt–Pt is 3.71 Å, against 3.68 Å in the perfect sheet. The two sites are 2.50 Å apart. Of the host's atoms, these have drawn together: Se–Se from 3.40 to 2.54 Å. The sheet bends by 0.2 Å across the cell."}], "run_times": ["r²SCAN+rVV10 single point in our DFT code (36 atoms): 16 s on 4 vCPUs (AMD EPYC).", "r²SCAN+rVV10 rough relaxations of the search, up to eight in turn, in our DFT code, 16 runs (35 atoms): 46 to 1,416 s each on 4 vCPUs (AMD EPYC, Intel Xeon).", "relaxations with a learned potential, and not DFT (35 atoms): 9 s on one shared H100.", "relaxations with the learned potential PET-MAD, and not DFT (35 atoms): 58 s on 16 vCPUs (Intel Xeon).", "r²SCAN+rVV10 single point in our DFT code, 7 runs (74 to 75 atoms): 33 to 306 s each on 16 vCPUs (AMD EPYC, Intel Xeon).", "r²SCAN+rVV10 relaxation in our DFT code, 11 runs (74 atoms): 81 to 318 s each on 16 vCPUs (AMD EPYC, Intel Xeon).", "HSE06 single point in our DFT code (75 atoms): 15 s on one H200.", "HSE06 relaxation in our DFT code, 15 runs (74 atoms): 12 to 33 s each on one H100.", "HSE06 search for a lower electronic state in our DFT code, 5 runs (74 atoms): 25 to 60 s each on one H100.", "r²SCAN+rVV10 search for a lower electronic state in our DFT code, 5 runs (74 atoms): 196 to 947 s each on 16 vCPUs (AMD EPYC, Intel Xeon).", "screened hybrid single point in our DFT code (75 atoms): 23 s on one H200.", "screened hybrid single point with a search for a lower electronic state in our DFT code, 5 runs (74 atoms): 83 to 109 s each on one H100.", "rev-vdW-DF2 single point in our DFT code (75 atoms): 21 s on 16 vCPUs (AMD EPYC).", "rev-vdW-DF2 relaxation with a search for a lower electronic state in our DFT code, 5 runs (74 atoms): 79 to 422 s each on 16 vCPUs (AMD EPYC, Intel Xeon).", "r²SCAN+rVV10 spin–orbit single point in our DFT code (75 atoms): 12 s on one H100.", "r²SCAN+rVV10 spin–orbit single point with a search for a lower electronic state in our DFT code, 5 runs (74 atoms): 25 to 44 s each on one H100.", "r²SCAN+rVV10 single point in our DFT code (192 atoms): 16 s on one H200.", "r²SCAN+rVV10 relaxation in our DFT code, 5 runs (191 atoms): 19 to 51 s each on one H100."]}